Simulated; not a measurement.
{"formula": "BaScIrO6", "space_group": "P312", "property": "relaxed structure and formation energy", "method": {"name": "r²SCAN", "program": "Our DFT code, and our DFT code for spin–orbit coupling, in r²SCAN's locally collinear form", "known_error": "On oxides and halides in our tests, it missed measured formation enthalpies by 0.07 eV per atom and volumes by 1% on average. Its competing phases and elements may have used any of our builds. Put on one zero, their energies agreed within 0.13 meV per atom in nine of ten, but about one magnetic run in fifty ended in another state."}, "notes": ["A learned potential took the relaxation's first steps, and DFT finished it. No distortion of lower symmetry was looked for, except any that an order of spins or orbitals brings, so the crystal may be unstable against one.", "The values with spin–orbit coupling rest on a further run, with no atom moved and the spins started along c. All the others leave it out. In our tests on six compounds, our DFT code and VASP differed by 0.01 eV per atom on average in the coupling's effect on the formation energy.", "The hull is built from a list of measured and predicted phases of these elements, in the same method. Most of those were relaxed by a learned potential and then loosely by DFT, which in a few left the potential's cell as it was.", "In our tests the cohesive energies of 22 transition metals missed by 0.4 eV per atom on average, and a compound carries its elements' errors in proportion.", "The formation energy is relative to bcc Ba, hcp Sc (ferromagnetic in r²SCAN, unlike the real metal; the moments lower that metal by about 40 meV per Sc atom), fcc Ir and O₂ molecules.", "Our list of phases has no other structure of this formula, so none was compared.", "Its gap is called direct or indirect in the zone of the magnetic cell, which is twice as large as the crystal's primitive cell and folds its bands.", "The magnetic orders were compared without spin–orbit coupling, which is strong on Ir, and can change which is lowest.", "r²SCAN can choose the wrong magnetic order, or give one to a crystal that really has none."], "caution": "Some of these results are doubtful; see the notes after them.", "structure": {"cell": {"a": 5.344, "c": 5.682}, "sites": [["Ba", "1a", 0, 0, 0], ["Sc", "1d", "1/3", "2/3", 0.5], ["Ir", "1f", "2/3", "1/3", 0.5], ["O", "6l", 0.3943, 0.027, 0.6916]], "relaxed_in": "r²SCAN", "before_relaxation": {"source": "a calculated one from the Alexandria database", "space_group": "P312", "cell": {"a": 5.402, "c": 5.75}, "sites": [["Ba", "1a", 0, 0, 0], ["Sc", "1d", "1/3", "2/3", 0.5], ["Ir", "1f", "2/3", "1/3", 0.5], ["O", "6l", 0.3926, 0.0256, 0.6918]]}}, "values": {"formation_energy_eV_per_atom": -2.074, "energy_above_hull_meV_per_atom": 102, "cohesive_energy_eV_per_atom": 5.43, "band_gap_eV": 0.19, "gap_is_direct": false, "least_direct_gap_eV": 0.23, "density_g_per_cm3": 5.56, "volume_Å3_per_atom": 15.62, "magnetic_order": "antiferromagnetic", "kind_of_order_is_decided_in_this_method": true, "net_moment_μB_per_formula_unit": 0.0, "formation_energy_with_spin_orbit_eV_per_atom": -2.088, "band_gap_with_spin_orbit_eV": 0.16, "dimensions_of_bonding": 3, "is_polar": false, "nearest_neighbours_Å": {"Ir–O": 1.9, "Sc–O": 2.09, "Ba–O": 2.69}, "neighbours": {"Ba": "6 O at 2.69 Å [BaO₆ octahedron, angles 82 to 102°]", "Sc": "6 O at 2.09 Å [ScO₆ octahedron, angles 74 to 97°]", "Ir": "6 O at 1.90 Å [IrO₆ octahedron, angles 83 to 97°]", "O": "1 Ir at 1.90 Å, 1 Sc at 2.09 Å (Ir–O–Sc 101°) and 1 Ba at 2.69 Å"}, "shortest_distances_of_other_pairs_Å": {"Sc–Ir": 3.09}, "lowest_mixture_of_other_formulas": [{"formula": "Ba4Ir6O19", "space_group": "I23", "share_of_atoms": 0.322, "formation_energy_eV_per_atom": -1.574, "structure_is_by_analogy": true}, {"formula": "Ba3Ir2O9", "space_group": "R-3c", "share_of_atoms": 0.311, "formation_energy_eV_per_atom": -1.912, "structure_is_from": "Alexandria"}, {"formula": "Sc2O3", "space_group": "Ia-3", "share_of_atoms": 0.278, "formation_energy_eV_per_atom": -3.857, "structure_is_from": "the Materials Project"}, {"formula": "O2", "space_group": "C2/m", "share_of_atoms": 0.089, "formation_energy_eV_per_atom": -0.028, "structure_is_from": "the Materials Project"}], "energy_above_that_mixture_meV_per_atom": 102}, "notes_on_the_results": {"notes": ["Through its 6 O, Ba shares corners with 6 Sc and 6 Ir. Through its 6 O, Sc shares edges with 3 Ir, and corners with 6 Ba. Through its 6 O, Ir shares edges with 3 Sc, and corners with 6 Ba.", "The starting structure's symmetry leaves electrons in a partly filled degenerate level, so strains that split it were tried too, and led to this state.", "A distortion to a lower symmetry strains the crystal by up to 0.9% and shifts atoms by up to 0.04 Å, which is averaged out in the structure that is given. Before that averaging, Ir has 6 O (2 at 1.87, 2 at 1.90 and 2 at 1.92 Å).", "Spin–orbit coupling changes the gap by at most a third, and on average narrows the direct gaps by under a third of the least one, so the bands are taken not to be inverted by it.", "Without a U, the gap in r²SCAN of a compound with moments on an open d shell can be several times too narrow.", "The two runs' gaps are 0.16 eV with the coupling and 0.19 eV without it. The gap with the coupling is given as it stands, so its difference from the ground state's own gap includes the change of PAW data. The spins' common axis was held where it started, and another may be lower in energy.", "With spin–orbit coupling, Ir's spin density can point many ways within each atom, and r²SCAN has no unique form for that. The run with it takes the locally collinear form, which follows the spin's direction at each point. The gap and Ir's spin can depend strongly on that choice, and on the code. The projected form, which is our DFT code's default and takes only the spin along one axis, tends to give narrower gaps, and the multicollinear form wider ones. None is known to be the most accurate. We haven't tested this form's energies or densities of states against another code."]}, "run_times": {"relaxation_and_ground_state": ["The learned potential PET-MAD, first guess at the structure, which DFT may not use (9 atoms): 9 s on 4 vCPUs (AMD EPYC).", "Our DFT code, r²SCAN single point, 12 runs: from 9 s (9 atoms, 150 k-points, light settings) to 23 s (18 atoms, 75 k-points, spin-polarised, light settings) on 4 vCPUs, summing to 3.0 min.", "Our DFT code, r²SCAN single point, 10 runs (spin-polarised): from 11 s (18 atoms, 90 k-points, light settings) to 62 s (36 atoms, 48 k-points, light settings) on 16 vCPUs (AMD EPYC), summing to 3.7 min.", "Our DFT code, r²SCAN relaxation, 6 runs (spin-polarised): from 15 s (9 atoms, 7×7×7 k-mesh, 5 steps) to 45 s (9 atoms, 256 k-points, 11 steps) on 16 vCPUs (AMD EPYC), summing to 3.0 min.", "Our DFT code, r²SCAN single point with band energies, 2 runs (18 atoms, 128 k-points, spin-polarised): 30 s (bands at 103 k-points) and 72 s (bands at 242 k-points) on 16 vCPUs (AMD EPYC).", "Our DFT code, r²SCAN single point with band energies (18 atoms, 50 k-points, bands at 12 k-points, spin-polarised): 56 s on 16 vCPUs (Intel Xeon).", "Our DFT code, r²SCAN+SOC single point with band energies (18 atoms, 50 k-points, bands at 12 k-points, with a search for the band edges over many further k-points): 98 s on 16 vCPUs (Intel Xeon).", "Together these used 3.1 vCPU-hours."]}}